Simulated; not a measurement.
{"formula": "PdSnAs", "space_group": "P2_1/c", "property": "optical response and colour of a metal", "method": {"name": "r²SCAN", "program": "dft", "known_error": "In our tests on 21 metals, its reflectance near 633 nm missed the measured one by 4 percentage points in the median, but by 19 to 28 in copper, TiN and AuAl₂, and in an earlier test by 38 in VN."}, "notes": ["The spectrum is that of independent particles, without local fields or spin–orbit coupling. The free electrons' damping isn't calculated, but taken as 0.1 eV. The transitions between bands are smeared by 0.1 eV, and their lifetimes, which would smooth peaks and dips, are left out.", "A reflectance is a flat surface's at normal incidence, and the colour is that of its mirror reflection in daylight. They and ε are means over polarisations. The film is free-standing and has that mean ε, and the sunlight is AM1.5G. The sphere is far smaller than the wavelength, and a value for a range is a mean over photon energy.", "The lowest plasmon is taken as the first energy at which ε₁ rises through zero with an ε₂ under 2, or under 5 if that zero is sharp. The strongest peak of energy loss can lie far higher. Over 8 eV ε₁ often grazes zero, so the plasmon can be many eV wide, and another zero could have counted. Its energy hasn't been tested against measurement."], "values": {"unscreened_plasma_energy_of_free_electrons_eV": 2.71, "least_unscreened_plasma_energy_over_polarisations_eV": 2.24, "polarisation_of_plasmon_and_onset": "in the direction in which the crystal conducts best", "lowest_plasmon_eV": 11.56, "interband_onset_eV": null, "reflectance_percent": {"450 nm": 56, "550 nm": 56, "633 nm": 55, "650 nm": 55}, "permittivity_at_633_nm": {"ε1": 8.6, "ε2": 28}, "interband_ε2": {"0.5 eV": 48, "0.75 eV": 36, "1 eV": 28, "1.25 eV": 26, "1.5 eV": 27, "2 eV": 28, "3 eV": 22, "5 eV": 7.1}, "colour_CIELAB": {"L*": 80, "a*": 0, "b*": 0, "C*": 0}, "sunlight_absorbed_by_an_opaque_piece_percent": 44, "daylight_through_a_10_nm_film_percent": 16, "width_of_hyperbolic_range_eV": 0.0, "absorption_of_a_small_sphere_in_water_um2_per_um3": {"400 to 700 nm": 10, "700 to 1350 nm": 4.0}, "mean_interband_ε2_from_800_to_2500_nm": 31}, "structure": {"cell": {"a": 6.652, "b": 6.51, "c": 6.594, "beta": 120.56}, "sites": [["Pd", "4e", 0.2217, 0.0108, 0.4994], ["Sn", "4e", 0.3377, 0.6344, 0.6881], ["As", "4e", 0.1583, 0.1321, 0.826]], "relaxed_in": "r²SCAN", "starting_structure": "a calculated one from the Alexandria database"}, "ground_state": {"method": "r²SCAN", "program": "dft", "energy_above_hull_meV_per_atom": 13, "magnetic_order": "none"}, "notes_on_the_results": {"notes": ["The free electrons' plasma energy is 2.71 eV (3.5 at 8° from a, 2.2 along b and 2.2 nearly perpendicular to the ab plane). The plasmon is given for light polarised in the direction in which the crystal conducts best. That polarisation's ε₁ first rises through zero at 1.07 eV, but with an ε₂ of 19 that is too damped to count as a plasmon. The lowest zero that is sharp, or has little loss, is the plasmon at 11.56 eV.", "For light polarised in the direction in which the crystal conducts best, the ε₂ of the transitions between bands is already over 1 at 0.3 eV, the lowest energy that is looked at, so no onset is given. A clear window, in which it stays under 1 just above the plasmon, is looked for only where the plasmon lies under 5 eV.", "At 633 nm, depending on the polarisation, the reflectance runs from 52 to 57%, a contrast of 5 points.", "The absorption of a small sphere of it in water has no strong, clear peak between 0.5 and 5 eV, but rises to 77 μm² per μm³ by 5 eV. The sphere's plasmon needs ε₁ near −3.5 and a small ε₂.", "From 0.3 eV, the lowest energy that is looked at, to 1.07 eV, ε₁ is negative for one polarisation and positive for another, and that is the widest of several such stretches. But to count as hyperbolic it has to be larger in size than ε₂ in both, and no such range is 0.05 eV wide. Within that stretch it comes nearest at 0.80 eV, where ε is −17 + 35i along a and 21 + 33i along b."]}, "run_times": {"this_property": ["r²SCAN single point with independent-particle optics (12 atoms, 240 k-points, 120-point k-mesh for the optics, 187 bands, k·p interpolation between the k-points): 71 s on 16 vCPUs (AMD EPYC)."]}}